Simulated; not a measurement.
{"formula": "CsPdRhF6", "space_group": "Imma", "property": "effective masses", "method": {"name": "r²SCAN without spin–orbit coupling or phonons, as the bare bands' conductivity masses, averaged over each edge's carriers at 300 K", "program": "The DFT code and BoltzTraP2 26.3.1", "known_error": "We have no test on magnets or on bands as narrow as its holes', whose masses depend strongly on the functional, and whose real carriers often hop as small polarons."}, "notes": ["A carrier's mass is the harmonic mean over directions.", "The distance to the next band is the least at one k-point, among the states within 0.1 eV of the edge.", "The moments are held in their order, which a real crystal may have lost at 300 K. Another order, even of nearly the same energy, can halve or double a heavy mass.", "Coordinates of k are in the reciprocal axes of the conventional cell.", "The remaining notes are on the crystal's structure and ground state.", "r²SCAN can choose the wrong magnetic order, or give one to a crystal that really has none."], "caution": "Some of these results are doubtful; see the notes after them.", "values": {"electron_mass_mₑ": 2.5, "electron_masses_by_direction_mₑ": {"along a": 0.86, "along c": 29, "along b": 49}, "electron_density_of_states_mass_mₑ": 5.9, "effective_density_of_conduction_states_at_300_K_per_cm3": 3.6e+20, "conduction_bottom_at": "zone-boundary point k = (0, 0.5, 0.5)", "distance_to_the_next_conduction_band_of_its_spin_eV": 0.15, "hole_mass_mₑ": 11, "hole_masses_by_direction_mₑ": {"along b": 4.9, "along c": 19, "along a": 38}, "hole_density_of_states_mass_mₑ": 11, "effective_density_of_valence_states_at_300_K_per_cm3": 8.7e+20, "valence_top_at": "Γ", "distance_to_the_next_valence_band_of_its_spin_eV": 0.05}, "structure": {"cell": {"a": 7.479, "b": 7.64, "c": 10.661}, "sites": [["Cs", "4e", 0, 0.25, 0.6212], ["Pd", "4a", 0, 0, 0], ["Rh", "4c", 0.25, 0.25, 0.25], ["F", "4e", 0, 0.25, 0.313], ["F", "4e", 0, 0.25, 0.9102], ["F", "16j", 0.22, 0.0618, 0.1248]], "relaxed_in": "r²SCAN", "starting_structure": "a calculated one from the Alexandria database"}, "ground_state": {"method": "r²SCAN", "program": "dft", "energy_above_hull_meV_per_atom": 0, "magnetic_order": "antiferromagnetic"}, "notes_on_the_results": {"notes": ["The gap of these bands, 1.46 eV, is well under HSE06's, 3.11, so their edges may be other states than the real ones, or have other shapes.", "The remaining notes are on the crystal's structure and ground state.", "Without a U, the gap in r²SCAN of a compound with moments on an open d shell can be several times too narrow."]}, "run_times": {"this_property": ["r²SCAN single point with band energies, 5 runs (18 atoms, 5×5×5 k-mesh, spin-polarised): from 38 s (bands at 57 k-points) to 74 s (bands at 320 k-points) on 16 vCPUs (Intel Xeon), summing to 5.0 min.", "BoltzTraP2, band interpolation and Boltzmann transport (18 atoms, 14 bands, 566 irreducible k-points): 10 s on 4 vCPUs (AMD EPYC).", "Together these used 81 vCPU-minutes."]}}